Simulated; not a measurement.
{"formula": "Na2Ca3Si3O10", "space_group": "C2/c", "property": "spin–orbit splittings at the band edges", "method": {"name": "r²SCAN with spin–orbit coupling", "program": "dft", "known_error": "In our tests on 11 semiconductors with no atom heavier than tellurium, r²SCAN's split-off energies were typically 5% under the measured ones (in Carrier and Wei, arXiv:cond-mat/0403409), while its gaps are usually too narrow, and its spin splittings have had only one test against measurement (Sakano et al., arXiv:1205.3005)."}, "notes": ["The bands, and so the gap, were made self-consistent with spin–orbit coupling, with no atom moved.", "The crystal has an inversion, which with time reversal keeps every level twofold, so no band's spins are split.", "Coordinates of k are in the reciprocal axes of the conventional cell.", "The remaining notes are on the crystal's structure and ground state.", "The gap in r²SCAN is typically 20 to 30% too narrow, by our tests."], "values": {"r²SCAN_gap_without_the_coupling_eV": 5.16, "r²SCAN_gap_with_the_coupling_eV": 5.16, "valence_top_at": "zone-boundary point k = (0.5, 0.5, 0)", "conduction_bottom_at": "Γ", "valence_spin_splitting_meV": 0, "valence_spin_splitting_coefficient_α_eV_Å": 0, "conduction_spin_splitting_meV": 0, "conduction_spin_splitting_coefficient_α_eV_Å": 0}, "structure": {"cell": {"a": 16.286, "b": 5.134, "c": 11.315, "beta": 93.16}, "sites": [["Na", "8f", 0.0441, 0.232, 0.9656], ["Ca", "4c", 0.25, 0.25, 0], ["Ca", "8f", 0.1519, 0.2363, 0.7074], ["Si", "4e", 0, 0.2042, 0.25], ["Si", "8f", 0.1512, 0.312, 0.3964], ["O", "8f", 0.043, 0.0366, 0.1507], ["O", "8f", 0.0677, 0.4146, 0.314], ["O", "8f", 0.1413, 0.4392, 0.5261], ["O", "8f", 0.1554, -0.0004, 0.3909], ["O", "8f", 0.227, 0.4635, 0.3375]], "relaxed_in": "r²SCAN", "starting_structure": "a measured one from the Crystallography Open Database"}, "ground_state": {"method": "r²SCAN", "program": "dft", "energy_above_hull_meV_per_atom": 0, "magnetic_order": "none"}, "notes_on_the_results": {"notes": ["Without the coupling, neither edge is a threefold level that lies clear of the other bands, so no split-off energy is given."]}, "run_times": {"this_property": ["r²SCAN+SOC single point with band energies (36 atoms, 24 k-points, with a search for the band edges over many further k-points): 36 s on 16 vCPUs (AMD EPYC)."]}}